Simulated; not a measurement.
{"formula": "NaPb2IO6", "space_group": "P2_1/c", "property": "surface energy and band edges", "of": {"face": "(1 0 -1)", "termination": "O, with O at 0.27 Å and O at 0.98 Å beneath it as cut"}, "method": {"name": "r²SCAN on a slab, with HSE06 for the band edges that are marked so", "program": "dft", "known_error": "In our tests on ten faces, ionisation energies were on average 0.4 eV off in HSE06 and 0.8 in r²SCAN, and up to 1.1 and 1.7 too low (MgO), and seven faces' affinities 0.3 and 0.4 eV off on average, and up to 0.9 and 1.2; the surface energy is untested."}, "notes": ["The cut parts a slightly buckled plane of atoms, and a face that ends in the whole plane can have very different values.", "The cut breaks 8.5 Na–O (2.31 to 2.37 Å) and 8.5 Pb–O (2.51 to 2.65 Å) bonds per nm², for the two new faces together.", "The slab is bare and stoichiometric. A learned potential (PET-OMat) chose its cut and starting positions, from which r²SCAN relaxed it, with its middle held. A reconstruction may have been missed.", "The remaining notes are on the crystal's structure and ground state.", "The gap in r²SCAN is typically 20 to 30% too narrow, by our tests.", "With spin–orbit coupling a gap in r²SCAN is usually too narrow, so it needn't be nearer the real one than the gap without."], "values": {"surface_energy_J_per_m2": 0.51, "ionisation_energy_eV": 5.97, "electron_affinity_eV": 2.55, "ionisation_energy_hse06_eV": 6.49, "electron_affinity_hse06_eV": 2.14, "gap_at_face_eV": 3.42, "tensile_surface_stress_averaged_over_directions_N_per_m": -0.1, "outer_atoms_move_out_from_slab_middle_A": {"O": 0.03}}, "structure": {"cell": {"a": 6.023, "b": 5.687, "c": 10.15, "beta": 125.73}, "sites": [["Na", "2a", 0, 0, 0], ["Pb", "4e", 0.2652, 0.0142, 0.7589], ["I", "2d", 0.5, 0, 0.5], ["O", "4e", 0.2077, 0.0363, 0.2796], ["O", "4e", 0.3233, 0.2057, 0.5577], ["O", "4e", 0.3306, 0.7373, 0.5204]], "relaxed_in": "r²SCAN", "starting_structure": "a calculated one from the Materials Project", "slab": {"atoms": 60, "thickness_A": 18.1, "surface_cell": {"a": 5.69, "b": 8.24, "gamma": 90.0}}}, "ground_state": {"method": "r²SCAN", "program": "dft", "energy_above_hull_meV_per_atom": 0, "magnetic_order": "none"}, "notes_on_the_results": {"notes": ["The values leave out spin–orbit coupling, which takes the crystal's gap from 3.42 to 3.26 eV, and can move both band edges."]}, "run_times": {"this_property": ["The learned potential PET-OMat, first guess at the structure, which DFT may not use (20 atoms): 9 s on 4 vCPUs (AMD EPYC).", "The learned potential PET-OMat, screening and relaxations of candidate slabs, 3 runs (at most 128 atoms): from 88 s (1 face) to 17 min (14 faces) on 16 vCPUs (AMD EPYC), summing to 21 min.", "r²SCAN relaxation in a fixed cell, 8 runs (cell with vacuum): from 28 s (40 atoms, 6 k-points, 9 steps) to 7.2 min (200 atoms, 4 k-points, 7 steps) on 16 vCPUs, summing to 13 min.", "r²SCAN single point, 11 runs (cell with vacuum): from 12 s (60 atoms, 6 k-points) to 2.1 min (200 atoms, 4 k-points) on 16 vCPUs, summing to 8.3 min.", "r²SCAN single point, 6 runs: from 12 s (20 atoms, 40 k-points) to 36 s (40 atoms, 6 k-points, cell with vacuum) on 4 vCPUs (AMD EPYC), summing to 2.2 min.", "r²SCAN single point with band energies, 4 runs (cell with vacuum): from 51 s (60 atoms, 16 k-points, bands at 22 k-points) to 5.3 min (200 atoms, 4 k-points, bands at 12 k-points) on 16 vCPUs (AMD EPYC), summing to 8.7 min.", "r²SCAN single point with band energies, 2 runs (20 atoms, 24 k-points, bands at 1 k-point): 10 to 11 s each on 4 vCPUs (AMD EPYC).", "HSE06 single point with band energies (20 atoms, 24 k-points, bands at 3 k-points): 33 s on 16 vCPUs (Intel Xeon).", "HSE06 single point, 4 runs (cell with vacuum): from 48 s (40 atoms, 6 k-points) to 4.9 min (120 atoms, 4 k-points) on 16 vCPUs (AMD EPYC), summing to 8.7 min.", "Together these used 16 vCPU-hours.", "These runs were for 4 cuts of its faces together."]}}